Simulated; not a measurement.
{"formula": "Sr5Nb4O15", "space_group": "P-3c1", "property": "infrared spectrum", "method": {"name": "r²SCAN, from the harmonic vibrations at Γ and the Born charges", "program": "dft", "known_error": "In our tests of r²SCAN on 200 measured infrared and Raman lines of 41 crystals, half of the frequencies were within 1.6% and nine in ten within 7%, soft ones worst, but no intensity was compared with a measurement."}, "notes": ["By symmetry, the optical modes are 11A1g + 24Eg, seen in Raman spectra alone; 12A2u + 23Eu, seen in infrared spectra alone; and 11A1u + 13A2g, seen in neither.", "The lines are at their harmonic, transverse frequencies. Stability away from Γ wasn't calculated. Only some are described one by one, mostly the strongest. Intensities are areas, averaged over directions and for a mole of the formula as it's written. A relative one has the largest as 100, and is null where symmetry forbids the line. Brackets give the direction of the field that is absorbed. Only the main shares of the kinetic energy are given. A line with no motion named may still stretch bonds.", "The remaining notes are on the crystal's structure and ground state.", "In a wide-gap oxide of Ti, V, Nb, Ta, Mo or W, the gap in r²SCAN is typically 0 to 15% below the measured edge of absorption, by our tests."], "structure": {"cell": {"a": 5.672, "c": 22.955}, "sites": [["Sr", "2a", 0, 0, 0.25], ["Sr", "4d", "1/3", "2/3", 0.0297], ["Sr", "4d", "1/3", "2/3", 0.3583], ["Nb", "4c", 0, 0, 0.0906], ["Nb", "4d", "1/3", "2/3", 0.1972], ["O", "6f", 0.4568, 0, 0.25], ["O", "12g", 0.1024, 0.3321, 0.4444], ["O", "12g", 0.1198, 0.3322, 0.6539]], "relaxed_in": "r²SCAN", "starting_structure": "a measured one from the Crystallography Open Database"}, "values": {"infrared_active_lines": 35, "strongest_line_cm-1": 219, "its_intensity_km_per_mol": 5214, "total_intensity_km_per_mol": 31679, "highest_polar_longitudinal_frequency_cm-1": 851, "lines": [{"frequency_cm-1": 41, "symmetry": "Eg", "relative_intensity": null, "raman_active": true, "kinetic_energy": "Nb 34%, O 34%, Sr 32%"}, {"frequency_cm-1": 67, "symmetry": "Eu (⊥ c)", "relative_intensity": 40, "raman_active": false, "kinetic_energy": "O 60%, Sr 28%"}, {"frequency_cm-1": 134, "symmetry": "Eu (⊥ c)", "relative_intensity": 61, "raman_active": false, "kinetic_energy": "Sr 60%, O 39%"}, {"frequency_cm-1": 219, "symmetry": "Eu (⊥ c)", "relative_intensity": 100, "raman_active": false, "kinetic_energy": "Nb 53%, O 37%"}, {"frequency_cm-1": 300, "symmetry": "A2u (∥ c)", "relative_intensity": 51, "raman_active": false, "kinetic_energy": "O 66%, Nb 31%"}, {"frequency_cm-1": 532, "symmetry": "Eu (⊥ c)", "relative_intensity": 33, "raman_active": false, "kinetic_energy": "O 100%", "motion": "stretches Nb–O"}, {"frequency_cm-1": 566, "symmetry": "Eu (⊥ c)", "relative_intensity": 78, "raman_active": false, "kinetic_energy": "O 96%", "motion": "stretches Nb–O"}, {"frequency_cm-1": 595, "symmetry": "A2u (∥ c)", "relative_intensity": 73, "raman_active": false, "kinetic_energy": "O 91%", "motion": "stretches Nb–O"}, {"frequency_cm-1": 681, "symmetry": "Eu (⊥ c)", "relative_intensity": 49, "raman_active": false, "kinetic_energy": "O 83%, Nb 17%", "motion": "stretches Nb–O"}, {"frequency_cm-1": 849, "symmetry": "A2g", "relative_intensity": null, "raman_active": false, "kinetic_energy": "O 98%", "motion": "stretches Nb–O"}], "all_absorbing_lines_cm-1": [52, 67, 82, 107, 118, 121, 134, 136, 145, 160, 180, 186, 215, 219, 241, 244, 256, 275, 276, 300, 319, 345, 374, 407, 410, 415, 435, 532, 566, 569, 595, 681, 682, 818, 849], "their_relative_intensities": [6, 40, 7, 8, 8, 3, 61, 5, 1, 1, 1, 0, 3, 100, 23, 2, 15, 10, 4, 51, 10, 0, 0, 0, 1, 1, 0, 33, 78, 1, 73, 49, 9, 1, 0]}, "ground_state": {"method": "r²SCAN", "program": "dft", "energy_above_hull_meV_per_atom": 0, "magnetic_order": "none"}, "notes_on_the_results": {"notes": ["The Born charges, as means over directions and each element's atoms, are 2.65 for Sr, 6.58 for Nb and −2.64 for O."]}, "run_times": {"this_property": ["r²SCAN DFPT Γ-point phonons, permittivity and Born charges with their ground state (48 atoms, 16 k-points, 128-point k-mesh for the field's response in a reduced basis): 15 min on 16 vCPUs (AMD EPYC)."]}}